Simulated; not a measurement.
{"formula": "LaMg2Ga4", "space_group": "Immm", "property": "relaxed structure and formation energy", "method": {"name": "r²SCAN", "program": "dft", "known_error": "On alloys and other crystals with few anions or none in our tests, it missed measured formation enthalpies by 0.05 eV per atom and volumes by 1.5% on average. Its competing phases and elements may have used one too. Put on one zero, their energies agreed within 0.13 meV per atom in nine of ten, but about one magnetic run in fifty ended in another state."}, "notes": ["A learned potential took the relaxation's first steps, and DFT finished it. No distortion of lower symmetry was looked for, except any that an order of spins or orbitals brings, so the crystal may be unstable against one.", "The hull is built from a list of measured and predicted phases of these elements, in the same method. Most of those were relaxed by a learned potential and then loosely by DFT, which in a few left the potential's cell as it was.", "The states at the Fermi level are averaged over about 0.1 eV.", "A label such as Ga1 counts that element's sites, in the structure's order.", "The formation energy is relative to double hcp La, hcp Mg and α-Ga.", "Our list of phases has no other structure of this formula, so none was compared."], "structure": {"cell": {"a": 4.204, "b": 4.309, "c": 16.887}, "sites": [["La", "2a", 0, 0, 0], ["Mg", "4j", 0.5, 0, 0.1859], ["Ga", "4i", 0, 0, 0.4261], ["Ga", "4j", 0.5, 0, 0.3467]], "relaxed_in": "r²SCAN", "before_relaxation": {"source": "a calculated one from the Alexandria database", "space_group": "Immm", "cell": {"a": 4.222, "b": 4.332, "c": 17}, "sites": [["La", "2a", 0, 0, 0], ["Mg", "4j", 0.5, 0, 0.1842], ["Ga", "4i", 0, 0, 0.4261], ["Ga", "4j", 0.5, 0, 0.3448]]}}, "values": {"formation_energy_eV_per_atom": -0.447, "energy_above_hull_meV_per_atom": 11, "cohesive_energy_eV_per_atom": 3.12, "band_gap_eV": 0.0, "states_at_fermi_level_per_eV_per_atom": 0.39, "unenhanced_sommerfeld_coefficient_mJ_per_K2_per_mol_of_atoms": 0.91, "density_g_per_cm3": 5.06, "volume_Å3_per_atom": 21.85, "magnetic_order": "none", "dimensions_of_bonding": 3, "is_polar": false, "nearest_neighbours_Å": {"Ga–Ga": 2.49, "Mg–Ga": 2.71, "La–Ga": 3.26}, "neighbours": {"La": "12 Ga (8 at 3.26 and 4 at 3.37 Å) and 4 Mg at 3.78 Å", "Mg": "7 Ga (1 at 2.71, 2 at 2.87 and 4 at 3.06 Å), 4 Mg at 3.71 Å and 2 La at 3.78 Å", "Ga1": "3 Ga (2 at 2.49 and 1 at 2.50 Å), 2 Mg at 2.87 Å and 4 La at 3.26 Å", "Ga2": "2 Ga at 2.49 Å, 5 Mg (1 at 2.71 and 4 at 3.06 Å) and 2 La at 3.37 Å"}, "lowest_mixture_of_other_formulas": [{"formula": "La3Ga8", "space_group": "Immm", "share_of_atoms": 0.524, "formation_energy_eV_per_atom": -0.727, "structure_is_from": "Alexandria"}, {"formula": "Mg2Ga", "space_group": "P-62c", "share_of_atoms": 0.286, "formation_energy_eV_per_atom": -0.154, "structure_is_from": "the Materials Project"}, {"formula": "MgGa", "space_group": "Cmcm", "share_of_atoms": 0.191, "formation_energy_eV_per_atom": -0.173, "structure_is_by_analogy": true}], "energy_above_that_mixture_meV_per_atom": 11}, "notes_on_the_results": {"notes": ["The relaxed crystal is itself among the listed phases, one from Alexandria.", "No lower state came from starting with parallel or opposed spins."]}, "run_times": {"relaxation_and_ground_state": ["The learned potential PET-MAD, first guess at the structure, which DFT may not use (7 atoms): 10 s on 4 vCPUs (AMD EPYC).", "r²SCAN single point, 6 runs (7 atoms): from 10 s (243 k-points, light settings) to 18 s (576 k-points) on 4 vCPUs (AMD EPYC), summing to 77 s.", "r²SCAN single point, 4 runs (14 atoms, 144 k-points, spin-polarised, light settings): 12 to 16 s each on 16 vCPUs (AMD EPYC), summing to 54 s.", "r²SCAN relaxation (7 atoms, 243 k-points, 5 steps): 10 s on 16 vCPUs (AMD EPYC).", "r²SCAN single point with band energies (7 atoms, 320 k-points, bands at 229 k-points): 10 s on 16 vCPUs (AMD EPYC).", "Together these used 26 vCPU-minutes."]}}